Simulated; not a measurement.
{"material": "amorphous Ga₅₃Zn₃₃W₁₄ oxide", "nominal_atomic_percent": {"Ga": 20.83, "O": 60.71, "W": 5.5, "Zn": 12.97}, "how_its_cells_were_made": "The learned potential PET-MAD-S 1.6 cooled 6 melts of about 99 atoms (starting temperature 2900 to 3100 K) at 63 to 69 K/ps, with its pressure corrected to DFT's, to 45% of their starting temperature, and then to 300 K in a few ps. VASP, in r²SCAN+rVV10 without spin, then relaxed each glass's atoms and volume at 0 K. Springs kept the hot anions from pairing. So fast a quench leaves more disorder than a real glass has, and the composition may really crystallise or unmix.", "cell": "Number 5 of 6. One cell's values scatter about the glass's.", "atoms_in_the_cell": {"Ga": 20, "O": 58, "W": 5, "Zn": 13}, "structure": {"method": "A learned potential's quench, last relaxed in r²SCAN+rVV10 by our DFT code.", "cubic_cell_side_angstrom": 10.756, "positions_angstrom": {"Ga": [[8.79, 0.75, 4.34], [3.28, 4.93, 6.92], [1.0, 1.91, 2.26], [5.77, 5.92, 4.55], [9.15, 3.9, 10.05], [9.26, 0.81, 0.59], [2.06, 7.71, 4.55], [5.65, 3.68, 6.3], [10.71, 9.04, 5.82], [5.53, 0.74, 5.67], [0.54, 5.19, 5.95], [1.32, 1.25, 9.71], [7.65, 6.04, 1.25], [3.79, 1.74, 0.92], [1.03, 4.51, 8.85], [7.54, 9.13, 2.02], [5.09, 9.24, 8.22], [5.86, 0.13, 0.22], [2.36, 10.07, 7.33], [8.29, 6.41, 5.97]], "O": [[7.65, 10.55, 0.73], [6.89, 7.32, 5.09], [2.27, 1.85, 3.55], [6.25, 6.04, 2.67], [9.68, 5.45, 4.98], [9.13, 8.15, 6.12], [10.28, 0.73, 2.16], [6.52, 8.06, 8.11], [1.97, 1.67, 0.65], [3.9, 3.36, 1.72], [4.93, 10.21, 4.4], [5.07, 2.39, 5.04], [2.48, 10.13, 2.98], [3.67, 7.83, 3.67], [2.03, 4.0, 5.75], [2.68, 0.31, 8.94], [9.04, 2.84, 8.55], [2.69, 0.78, 6.26], [9.06, 5.18, 2.14], [1.32, 2.7, 8.58], [4.38, 4.87, 3.65], [3.46, 8.6, 7.7], [8.7, 2.55, 0.46], [1.84, 9.27, 5.48], [0.17, 3.45, 2.64], [8.34, 5.51, 10.2], [6.69, 2.43, 7.29], [7.95, 5.86, 7.69], [10.47, 0.4, 10.02], [8.53, 7.63, 1.87], [6.64, 7.09, 10.63], [7.41, 0.33, 5.65], [7.05, 4.66, 5.34], [4.85, 5.45, 6.21], [1.81, 6.58, 5.98], [9.05, 8.11, 9.31], [3.22, 8.66, 1.06], [5.2, 0.12, 7.38], [0.33, 9.05, 1.18], [4.12, 3.26, 7.48], [1.31, 6.47, 1.78], [10.44, 10.66, 4.83], [6.36, 4.35, 0.89], [8.36, 9.83, 3.49], [4.66, 0.31, 1.72], [1.34, 7.56, 9.82], [5.24, 9.49, 10.02], [5.72, 8.79, 2.05], [0.14, 4.36, 10.43], [4.09, 6.11, 0.76], [0.26, 7.94, 3.94], [0.62, 9.27, 7.61], [8.54, 0.12, 8.07], [5.04, 1.65, 10.29], [2.55, 5.52, 8.48], [10.63, 5.12, 7.6], [9.39, 2.18, 5.96], [8.15, 2.28, 3.62]], "W": [[8.34, 1.73, 7.36], [1.6, 7.91, 0.75], [4.14, 9.51, 2.96], [7.69, 7.04, 9.06], [4.92, 4.9, 1.77]], "Zn": [[9.98, 9.71, 8.83], [3.45, 3.19, 4.15], [8.63, 3.73, 4.79], [9.69, 6.7, 3.23], [1.97, 7.35, 7.94], [4.95, 7.88, 0.35], [4.31, 1.55, 8.47], [10.45, 9.64, 2.97], [2.19, 2.42, 6.91], [7.6, 9.11, 5.29], [1.75, 0.37, 4.65], [8.98, 3.23, 2.24], [0.29, 4.9, 1.48]]}}, "density": {"method": "The volume that VASP's r²SCAN+rVV10 gave after the learned potential's quench.", "known_error": "It was 4% from the measured density (root mean square) in 45 oxide glasses and dense films.", "g_per_cm3": 5.46}, "thermal_conductivity": {"method": "Calculated by the harmonic theory of Allen and Feldman, in r²SCAN+rVV10 without spin, by our plane-wave PAW DFT code. That relaxed the cell's atoms again at its volume, to 0.003 eV/Å, and found its force constants by perturbation theory, at 500 eV and Γ. They were interpolated to 4×4×4 wavevectors, with the long-ranged forces of the Born charges. A mode's diffusivity sums its couplings to the others by the heat flux, and we gave that sum's delta function a Gaussian's standard deviation of 1.1 meV, which is four spacings of the lower half of the modes. The modes have Bose–Einstein statistics, and the structure is frozen at every temperature. Anharmonicity, the long free paths of sound waves, any electrons' heat and a film's interfaces are left out.", "known_error": "It usually reads low, and it failed its check on films. For about 55 bulk oxide glasses at room temperature, it gave a median 0.8 of the measured value, and 0.65 to 1.1 for eight in ten. About a quarter of those were measured as diffusivities, which we multiplied by our own heat capacities. For 19 oxide and nitride films the median was 0.8 too, but that range was 0.5 to 1.6, and it predicted the changes between one laboratory's films no better than assuming none. In–Zn and In–Ga–Zn oxides read 0.45 to 0.75, and no oxide of Hf or Zr could be checked. Other temperatures are nearly unchecked, and the cold values can be much lower still, as Si₃N₄'s was at 100 K.", "at_300_k_w_per_m_k": 0.681, "along_x_y_and_z_at_300_k_w_per_m_k": [0.623, 0.728, 0.693], "by_temperature_w_per_m_k": {"100 K": 0.404, "150 K": 0.521, "200 K": 0.595, "250 K": 0.646, "300 K": 0.681, "400 K": 0.725, "500 K": 0.75, "600 K": 0.765}}, "dielectric_response": {"method": "Perturbation theory in r²SCAN+rVV10 by our DFT code, on a shifted 2×2×2 mesh, with the ions' part from the harmonic modes at Γ. One soft mode can dominate that part in a cell.", "known_error": "These weren't themselves checked against measurements. In 356 oxide cells both constants were a median 2% above those of a method in VASP, whose static constant erred by about 25% against measured oxides. That one was 1.6 to 1.8 times too high for five of nine films with much La or Zr, and only 0.4 to 0.6 of the four highest measured constants, those of Nb₂O₅, SrTa₂O₆, LaLuO₃ and a bismuth borate.", "electronic_dielectric_constant": 3.62, "static_dielectric_constant": 10.9, "mean_born_charges_e": {"Ga": 2.96, "O": -1.93, "W": 4.93, "Zn": 2.18}}, "run_times": ["r²SCAN+rVV10 relaxation, perturbation theory with a field and Allen–Feldman sums in our DFT code (96 atoms): 579 s on 16 vCPUs (AMD EPYC)."]}